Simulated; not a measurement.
{"material": "Hf0.5Zr0.5O2 with Sc on 6.25% of the cation sites and compensating vacancies on 1.56% of the O sites, as a (111) film at 0% biaxial strain", "wanted": "its permittivity, stiffness and piezoelectric constants", "series": ["Hf0.5Zr0.5O2 with 2 X on cation sites and 1 anion vacancy, in a cell of 32 formula units, as a (111) film at 0% strain: the element X changes", "Fluorite oxides with 2 Sc on cation sites and 1 anion vacancy, in a cell of 32 formula units, as a (111) film at 0% strain: the host changes", "Hf0.5Zr0.5O2 with 2n Sc on cation sites and n anion vacancies, in a cell of 32 formula units, as a (111) film at 0% strain: the number n changes", "Hf0.5Zr0.5O2 with 2 Sc on cation sites and 1 anion vacancy, in a cell of 32 formula units, as a (111) film: the strain changes"], "method": "Plane-wave PAW DFT in our DFT code, at 0 K, in a neutral periodic cell of 32 formula units, Hf15Zr15Sc2O63, with a smooth cutoff centred at 570 eV (510 in HSE06). Structures were searched with the learned potential PET-MAD, and relaxed on the forces of r²SCAN+rVV10. The cations are in one fixed quasi-random arrangement. Vacancies and guest anions are on the lowest sites that a search of each stress-free phase found. The search for the tetragonal phase leans against forms in which Hf and Zr lose their eighth bond, so such a form can lie lower. The film is a bulk cell with no surfaces, whose plane is held at this strain from the same composition's stress-free polar phase (positive is tensile). It can stretch and shear out of that plane. The other phases are clamped to that plane, each in the lowest of the orientations that fit it best. One that wasn't found may last in an orientation that fits less well. Values in r²SCAN, PBEsol and LDA are each relaxed again in that functional, on its own lattice. Gaps are between the last filled and the first empty level on four k-points that include Γ, after a search for lower electronic states, and HSE06's are on the r²SCAN+rVV10 structures. Optical permittivities and Born charges are by perturbation theory, on k-points that our DFT code refines. The ions' harmonic response, the stiffness and the Berry phases are by finite differences on the k-point (¼, ¼, ¼).", "definitions": "Permittivities are relative and at fixed strain, stiffnesses are at fixed field, and piezoelectric constants are the proper ones. All are those of one domain, with no part from moving walls, hopping defects or a change of phase. Axes 1, 2 and 3 are x, y and z, which lie along or near each cell's a, b and c. In the polar phase a is the long axis, and c points along the polarisation as counted from the fluorite structure. The tetragonal phase has a cell like the fluorite's, and its fourfold axis is that of its largest shift, which is usually a. d33f is along the normal of the film, with the plane across it clamped. A mean is a third of the trace. Stiffnesses are the slopes of the stress in the strained state, and C13 is that of σ3. The effective polar frequency is that at which one vibration with all the Born charges' strength would give the ions' part of the permittivity. The shifts are means along axis 3, for a field or a strain along it, and linearity is tested only there. Coordinations are Hoppe's effective ones.", "known_errors": ["Mean errors of r²SCAN+rVV10 against measurements at room temperature, with marks that were set beforehand: monoclinic and polar fluorites' static permittivity, 17% on 4 values (mark 25%); bulk yttria-stabilised zirconia's static permittivity, 21% on 4 values (mark 20%) and 44% on 1 change with doping, which misses; doped tetragonal and cubic films' static permittivity, 41% on 6 values (mark 25%), which misses; yttria-stabilised zirconia's optical permittivity, 9% on 1 value (mark 10%).", "For HfO2 and its alloys alone, the sizes were off by these amounts: static permittivity −31 to +145% (8 values).", "For ZrO2 and its alloys alone, the sizes were off by these amounts: static permittivity −11 to +27% (6 values); optical permittivity +9% (1 value).", "Laboratories differ by up to about half on these permittivities. Stiffnesses, piezoelectric constants, strained films and uncompensated vacancies weren't checked against measurements.", "Against denser k-meshes, in one or two doped cells, the semilocal permittivities, stiffnesses and e33 moved by 0.2% at most, and the shears' e by under 2%, but the one k-point splits tetragonal HfO2's two equal principal values by up to 6%.", "In 16 polar cells VASP, along our DFT code's patterns of shifts, differed on average by 2.9% in the ions' part of ε33, 3.7% in e33 and 0.6% in C33.", "In 3 doped hafnias, the standard deviation between two or three quasi-random arrangements was 0 to 2% in the monoclinic phase's mean static permittivity, 1 to 5% in the polar one's, 18 to 39% in the tetragonal one's and 7 to 43% in e33.", "In 5 doped zirconias, the standard deviation between two or three quasi-random arrangements was 0 to 1% in the monoclinic phase's mean static permittivity, 1 to 10% in the polar one's, 2 to 7% in the tetragonal one's and 3 to 32% in e33."], "phases": {"polar orthorhombic (Pca2₁)": {"mean_static_permittivity": {"r²SCAN+rVV10": 22.7, "r²SCAN": 23.4, "PBEsol": 24.0, "LDA": 22.7}, "static_permittivity_normal_to_the_film": {"r²SCAN+rVV10": 22.4, "r²SCAN": 23.0, "PBEsol": 23.7, "LDA": 22.4}, "static_permittivity_11_22_33": {"r²SCAN+rVV10": [19.8, 23.9, 24.4], "r²SCAN": [20.3, 24.8, 25.1], "PBEsol": [21.0, 25.7, 25.3], "LDA": [19.9, 24.2, 23.9]}, "mean_optical_permittivity": {"r²SCAN+rVV10": 4.85, "r²SCAN": 4.83, "PBEsol": 5.28, "LDA": 5.28}, "e33_C_per_m2": {"r²SCAN+rVV10": -1.24, "r²SCAN": -1.1, "PBEsol": -1.18, "LDA": -1.35}, "e31_C_per_m2": {"r²SCAN+rVV10": -1.29, "r²SCAN": -1.54, "PBEsol": -1.26, "LDA": -0.93}, "e32_C_per_m2": {"r²SCAN+rVV10": -1.49, "r²SCAN": -1.48, "PBEsol": -1.43, "LDA": -1.39}, "e15_C_per_m2": {"r²SCAN+rVV10": -0.19, "r²SCAN": -0.24, "PBEsol": -0.19, "LDA": -0.12}, "e24_C_per_m2": {"r²SCAN+rVV10": 0.68, "r²SCAN": 0.67, "PBEsol": 0.71, "LDA": 0.75}, "d33f_pm_per_V": {"r²SCAN+rVV10": -1.53, "r²SCAN": -1.64, "PBEsol": -1.42, "LDA": -1.18}, "C11_C22_C33_GPa": {"r²SCAN+rVV10": [381, 394, 393], "r²SCAN": [362, 392, 395], "PBEsol": [367, 377, 378], "LDA": [401, 397, 393]}, "C23_C13_C12_GPa": {"r²SCAN+rVV10": [131, 116, 152], "r²SCAN": [130, 108, 142], "PBEsol": [128, 115, 148], "LDA": [138, 132, 167]}, "C44_C55_C66_GPa": {"r²SCAN+rVV10": [86, 86, 122], "r²SCAN": [84, 81, 118], "PBEsol": [80, 81, 116], "LDA": [84, 89, 125]}, "gap_eV": {"r²SCAN+rVV10": 3.88, "r²SCAN": 3.96, "PBEsol": 3.49, "LDA": 3.45, "HSE06": 5.02}, "lattice_constants_A": {"r²SCAN+rVV10": [5.237, 5.037, 5.082], "r²SCAN": [5.252, 5.048, 5.096], "PBEsol": [5.229, 5.031, 5.075], "LDA": [5.183, 4.993, 5.033]}, "what_explains_them_in_r²SCAN+rVV10": {"volume_per_cation_site_A3": 33.51, "density_g_per_cm3": 7.964, "by_element": {"Sc": {"coordination": 6.2, "bond_A": 2.137, "bader_charge_e": 2.12, "mean_born_charge_e": 3.92, "shift_against_O_pm_per_MV_per_cm": 0.99, "shift_against_O_pm_per_percent_of_strain": -1.27}, "Hf": {"coordination": 6.7, "bond_A": 2.129, "bader_charge_e": 2.73, "mean_born_charge_e": 5.21, "shift_against_O_pm_per_MV_per_cm": 0.76, "shift_against_O_pm_per_percent_of_strain": -0.93}, "Zr": {"coordination": 6.7, "bond_A": 2.142, "bader_charge_e": 2.69, "mean_born_charge_e": 5.3, "shift_against_O_pm_per_MV_per_cm": 0.83, "shift_against_O_pm_per_percent_of_strain": -0.97}, "O": {"coordination": 3.4, "bond_A": 2.135, "bader_charge_e": -1.36, "mean_born_charge_e": -2.63}}, "mean_stress_in_the_plane_GPa": 0.1, "anions'_mean_polar_shift_A": 0.272, "vacancies'_and_guest_anions'_sites": [{"what": "anion vacancy", "bonded_sites": ["Hf", "Sc", "Zr"], "nearest_dopant_A": 2.0}], "effective_polar_frequency_per_cm": 308, "ions'_part_of_the_permittivity_33": {"linear": 19.6, "between fields of ±1 MV/cm": 19.6}, "with_the_ions_clamped": {"e33_C_per_m2": 0.61, "C33_GPa": 434}, "ions'_part_of_e33_C_per_m2": {"linear": -1.85, "between strains of ±0.5%": -1.85}}}, "tetragonal (P4₂/nmc)": {"orientation": "It has its fourfold axis at about 55° to the film's normal.", "mean_static_permittivity": {"r²SCAN+rVV10": 49.2, "r²SCAN": 65.9, "PBEsol": 51.5, "LDA": 43.7}, "static_permittivity_normal_to_the_film": {"r²SCAN+rVV10": 51.5, "r²SCAN": 78.2, "PBEsol": 52.9, "LDA": 41.7}, "static_permittivity's_principal_values": {"r²SCAN+rVV10": [19.1, 59.0, 69.5], "r²SCAN": [19.2, 69.3, 109.4], "PBEsol": [20.4, 62.9, 71.3], "LDA": [20.5, 54.6, 55.9]}, "mean_optical_permittivity": {"r²SCAN+rVV10": 4.9, "r²SCAN": 4.87, "PBEsol": 5.34, "LDA": 5.37}, "gap_eV": {"r²SCAN+rVV10": 4.53, "r²SCAN": 4.56, "PBEsol": 4.08, "LDA": 4.08, "HSE06": 5.67}, "lattice_constants_A": {"r²SCAN+rVV10": [5.176, 5.062, 5.061], "r²SCAN": [5.196, 5.076, 5.074], "PBEsol": [5.162, 5.056, 5.054], "LDA": [5.104, 5.014, 5.015]}, "share_of_Hf_and_Zr_with_eight_bonds_of_those_that_vacancies_allow": {"r²SCAN+rVV10": 0.99, "r²SCAN": 0.91, "PBEsol": 0.95, "LDA": 1.0}, "what_explains_them_in_r²SCAN+rVV10": {"angles_deg": [89.9, 90.9, 90.5], "volume_per_cation_site_A3": 33.15, "density_g_per_cm3": 8.052, "by_element": {"Sc": {"coordination": 6.3, "bond_A": 2.148, "bader_charge_e": 2.13, "mean_born_charge_e": 3.95, "shift_against_O_pm_per_MV_per_cm": 3.19}, "Hf": {"coordination": 6.6, "bond_A": 2.134, "bader_charge_e": 2.73, "mean_born_charge_e": 5.28, "shift_against_O_pm_per_MV_per_cm": 2.49}, "Zr": {"coordination": 6.7, "bond_A": 2.158, "bader_charge_e": 2.7, "mean_born_charge_e": 5.38, "shift_against_O_pm_per_MV_per_cm": 2.29}, "O": {"coordination": 3.4, "bond_A": 2.146, "bader_charge_e": -1.36, "mean_born_charge_e": -2.66}}, "mean_stress_in_the_plane_GPa": 0.0, "anions'_mean_tetragonal_shift_along_a_b_c_A": [0.25, 0.01, 0.0], "vacancies'_and_guest_anions'_sites": [{"what": "anion vacancy", "bonded_sites": ["Hf", "Hf", "Sc", "Zr"], "nearest_dopant_A": 2.0}], "effective_polar_frequency_per_cm": 197, "ions'_part_of_the_permittivity_33": {"linear": 57.6, "between fields of ±1 MV/cm": 59.6}}}, "monoclinic (P2₁/c)": {"orientation": "It has its long axis (when stress-free) at about 55° to the film's normal, its twofold axis at about 55° to the film's normal and the normal within its acute angle.", "mean_static_permittivity": {"r²SCAN+rVV10": 25.1, "r²SCAN": 25.9, "PBEsol": 25.2, "LDA": 23.9}, "static_permittivity_normal_to_the_film": {"r²SCAN+rVV10": 22.7, "r²SCAN": 23.1, "PBEsol": 23.1, "LDA": 22.2}, "static_permittivity's_principal_values": {"r²SCAN+rVV10": [16.5, 23.5, 35.2], "r²SCAN": [16.7, 24.1, 36.8], "PBEsol": [17.3, 24.0, 34.2], "LDA": [17.0, 22.9, 31.8]}, "mean_optical_permittivity": {"r²SCAN+rVV10": 4.68, "r²SCAN": 4.65, "PBEsol": 5.08, "LDA": 5.1}, "gap_eV": {"r²SCAN+rVV10": 4.21, "r²SCAN": 4.25, "PBEsol": 3.78, "LDA": 3.75, "HSE06": 5.36}, "lattice_constants_A": {"r²SCAN+rVV10": [5.071, 5.176, 5.378], "r²SCAN": [5.081, 5.19, 5.403], "PBEsol": [5.067, 5.171, 5.374], "LDA": [5.028, 5.129, 5.312]}, "what_explains_them_in_r²SCAN+rVV10": {"angles_deg": [85.3, 88.5, 90.4], "volume_per_cation_site_A3": 35.16, "density_g_per_cm3": 7.591, "by_element": {"Sc": {"coordination": 5.7, "bond_A": 2.123, "bader_charge_e": 2.12, "mean_born_charge_e": 3.93, "shift_against_O_pm_per_MV_per_cm": 0.65}, "Hf": {"coordination": 6.2, "bond_A": 2.113, "bader_charge_e": 2.73, "mean_born_charge_e": 5.2, "shift_against_O_pm_per_MV_per_cm": 0.53}, "Zr": {"coordination": 6.2, "bond_A": 2.131, "bader_charge_e": 2.69, "mean_born_charge_e": 5.29, "shift_against_O_pm_per_MV_per_cm": 0.51}, "O": {"coordination": 3.2, "bond_A": 2.125, "bader_charge_e": -1.36, "mean_born_charge_e": -2.62}}, "mean_stress_in_the_plane_GPa": 3.2, "vacancies'_and_guest_anions'_sites": [{"what": "anion vacancy", "bonded_sites": ["Hf", "Sc", "Zr"], "nearest_dopant_A": 2.0}], "effective_polar_frequency_per_cm": 284, "ions'_part_of_the_permittivity_33": {"linear": 13.1, "between fields of ±1 MV/cm": 13.1}}}}, "r²SCAN+rVV10_structure_of_the_polar_phase": {"cell_A": [[10.473, -0.006, 0.016], [-0.008, 10.074, 0.016], [-0.008, -0.006, 10.164]], "fractional_positions": {"Sc": "0.9845 0.9947 0.9976; 0.7759 0.4709 0.7388", "Hf": "0.9832 0.9898 0.5029; 0.0175 0.7607 0.2508; 0.9837 0.4916 0.4980; 0.0171 0.2564 0.7511; 0.7347 0.7567 0.5007; 0.7341 0.2570 0.4988; 0.4985 0.7645 0.7397; 0.5146 0.7591 0.2493; 0.4871 0.4913 0.0017; 0.4862 0.4897 0.5025; 0.5183 0.2609 0.7516; 0.2657 0.9905 0.2478; 0.2319 0.7601 0.0011; 0.2308 0.7585 0.4989; 0.2329 0.2594 0.0019", "Zr": "0.0132 0.7574 0.7541; 0.9823 0.4919 0.9983; 0.0169 0.2566 0.2471; 0.7667 0.9893 0.7502; 0.7689 0.9943 0.2537; 0.7429 0.7668 0.0170; 0.7658 0.4921 0.2526; 0.7367 0.2584 0.0013; 0.4846 0.9919 0.9961; 0.4842 0.9947 0.4974; 0.5147 0.2595 0.2497; 0.2593 0.9940 0.7504; 0.2672 0.4901 0.7510; 0.2662 0.4927 0.2500; 0.2333 0.2582 0.4993", "O": "0.8622 0.8538 0.8771; 0.8809 0.8516 0.6260; 0.8684 0.8542 0.3781; 0.8838 0.8560 0.1307; 0.9130 0.5963 0.8245; 0.8185 0.5878 0.5655; 0.9355 0.5905 0.3194; 0.8156 0.5909 0.0719; 0.8729 0.3468 0.8734; 0.8857 0.3498 0.6221; 0.8657 0.3552 0.3748; 0.8840 0.3589 0.1246; 0.9339 0.0864 0.8116; 0.8139 0.0859 0.5670; 0.9353 0.0902 0.3250; 0.8178 0.0925 0.0747; 0.6168 0.8599 0.8725; 0.6291 0.8921 0.6252; 0.6157 0.8916 0.3754; 0.6333 0.8991 0.1264; 0.5749 0.6528 0.5853; 0.6834 0.6619 0.3215; 0.5723 0.6584 0.0712; 0.6209 0.3988 0.8740; 0.6337 0.3882 0.6234; 0.6164 0.3950 0.3761; 0.6334 0.3940 0.1256; 0.6794 0.1533 0.8245; 0.5660 0.1596 0.5710; 0.6825 0.1608 0.3216; 0.5652 0.1603 0.0683; 0.3608 0.8556 0.8711; 0.3772 0.8576 0.6197; 0.3648 0.8542 0.3716; 0.3857 0.8552 0.1214; 0.4449 0.5926 0.8230; 0.3229 0.5954 0.5747; 0.4358 0.5921 0.3247; 0.3201 0.5924 0.0701; 0.3701 0.3554 0.8754; 0.3855 0.3561 0.6257; 0.3675 0.3578 0.3761; 0.3831 0.3560 0.1245; 0.4360 0.0858 0.8146; 0.3148 0.0901 0.5677; 0.4340 0.0891 0.3175; 0.3184 0.0889 0.0670; 0.1151 0.8922 0.8758; 0.1303 0.8929 0.6247; 0.1165 0.8958 0.3763; 0.1369 0.8909 0.1280; 0.1810 0.6558 0.8231; 0.0687 0.6571 0.5718; 0.1835 0.6603 0.3220; 0.0661 0.6601 0.0710; 0.1180 0.3954 0.8745; 0.1342 0.3950 0.6250; 0.1160 0.3940 0.3740; 0.1350 0.3964 0.1240; 0.1855 0.1635 0.8208; 0.0669 0.1579 0.5711; 0.1860 0.1600 0.3173; 0.0695 0.1618 0.0691"}}, "notes_on_the_results": {"doubts": ["In every method the monoclinic cell lies 29 to 35% of the way from the pure phase to the tetragonal phase, so its permittivity can be far from an undistorted one's."]}, "run_times": ["one phase's search with PET-MAD, and its r²SCAN+rVV10 relaxations in our DFT code, 3 runs (95 atoms): 752 to 953 s each on 4 vCPUs (AMD EPYC).", "one phase's search with PET-MAD, and its r²SCAN+rVV10 relaxations in our DFT code, 3 runs (95 atoms): 1,273 to 1,340 s each on 8 vCPUs (AMD EPYC).", "one phase's r²SCAN+rVV10 relaxations in our DFT code as a clamped film, with starts and steps from PET-MAD, 3 runs (95 atoms): 188 to 705 s each on 8 vCPUs (AMD EPYC).", "r²SCAN+rVV10 relaxations and responses to fields and strains, for 3 phases, in our DFT code (95 atoms): 3,859 s on 16 vCPUs (AMD EPYC).", "the phases relaxed again in r²SCAN, in our DFT code, with steps from PET-MAD (95 atoms): 254 s on 8 vCPUs (AMD EPYC).", "r²SCAN relaxations and responses to fields and strains, for 3 phases, in our DFT code (95 atoms): 2,276 s on 16 vCPUs (AMD EPYC).", "the phases relaxed again in PBEsol, in our DFT code, with steps from PET-MAD (95 atoms): 161 s on 8 vCPUs (AMD EPYC).", "PBEsol relaxations and responses to fields and strains, for 3 phases, in our DFT code (95 atoms): 1,470 s on 16 vCPUs (AMD EPYC).", "the phases relaxed again in LDA, in our DFT code, with steps from PET-MAD (95 atoms): 209 s on 8 vCPUs (AMD EPYC).", "LDA relaxations and responses to fields and strains, for 3 phases, in our DFT code (95 atoms): 1,533 s on 16 vCPUs (AMD EPYC).", "HSE06 single points in our DFT code, with a search for lower electronic states (95 atoms): 26 s on one H200."]}